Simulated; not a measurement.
{"formula": "Cs3Tm11Te18", "space_group": "C2/m", "property": "band gap", "method": {"name": "HSE06, without phonons or spin–orbit coupling, but for the values that name the coupling", "program": "our DFT code", "known_error": "In our tests on six semiconductors with 4f electrons in the core, HSE06's gap was narrower than the measured one, mostly an edge of absorption, by 0.35 eV on average and by up to 0.6."}, "notes": ["Real 4f levels can lie within the gap, and absorb light below it.", "Coordinates of k are in the reciprocal axes of the conventional cell.", "The remaining notes are on the crystal's structure and ground state.", "Tm is calculated as trivalent, with its 4f electrons held in the core, so their moment and levels are left out. Its PAW file is pslibrary's, regenerated with an added f projector that was set by agreement with VASP.", "Tm's empty 4f level may really lie below the conduction band, and narrow the gap.", "The ground state's values with spin–orbit coupling are our DFT code's without it, plus the changes that VASP finds in r²SCAN, since our DFT code can't add it with our PAW files that hold 4f electrons in the core."], "caution": "The crystal's structure or ground state is in some doubt; see the notes after the results.", "structure": {"cell": {"a": 26.596, "b": 4.321, "c": 20.099, "beta": 100.41}, "sites": [["Cs", "2a", 0, 0, 0], ["Cs", "4i", 0.3032, 0, 0.4094], ["Tm", "2d", 0, 0.5, 0.5], ["Tm", "4i", 0.0327, 0, 0.7596], ["Tm", "4i", 0.0929, 0, 0.3732], ["Tm", "4i", 0.2034, 0, 0.0714], ["Tm", "4i", 0.338, 0, 0.1824], ["Tm", "4i", 0.3463, 0, 0.775], ["Te", "4i", 0.0755, 0, 0.2182], ["Te", "4i", 0.0807, 0, 0.5167], ["Te", "4i", 0.1336, 0, 0.7169], ["Te", "4i", 0.2088, 0, 0.9221], ["Te", "4i", 0.2324, 0, 0.2236], ["Te", "4i", 0.3274, 0, 0.6195], ["Te", "4i", 0.3721, 0, 0.9303], ["Te", "4i", 0.4385, 0, 0.1379], ["Te", "4i", 0.4946, 0, 0.6502]], "relaxed_in": "r²SCAN+rVV10", "starting_structure": "a calculated one from the Materials Project"}, "values": {"band_gap_eV": 1.47, "gap_type": "indirect", "valence_top_at": "Γ", "conduction_bottom_at": "zone-boundary point k = (1, 0, 0)", "least_direct_gap_eV": 1.53, "least_direct_gap_at": "zone-boundary point k = (1, 0, −0.5)", "band_gap_with_spin_orbit_eV": 1.19, "least_direct_gap_with_spin_orbit_eV": 1.31}, "ground_state": {"method": "r²SCAN+rVV10", "program": "our DFT code", "energy_above_hull_meV_per_atom": 0, "band_gap_eV": 1.16, "band_gap_with_spin_orbit_eV": 0.88, "magnetic_order_without_4f_moments": "none"}, "notes_on_the_results": {"notes": ["At their nearest, the two edges' k-points lie 0.24 Å⁻¹ apart.", "The gap with spin–orbit coupling is HSE06's, less the 0.28 eV that the coupling takes from the gap in VASP's r²SCAN on this structure. That is only an estimate, and may be too wide, since VASP's band edges weren't searched for. The least direct gap with it is estimated in the same way. The coupling can't be added in our DFT code, since our PAW files with 4f electrons in the core are only scalar-relativistic.", "The remaining notes are on the crystal's structure and ground state.", "The ground state's band edges weren't searched for again with spin–orbit coupling, so its gap with that may be too wide."]}, "run_times": {"this_property": ["Our DFT code, HSE06 single point with band energies (32 atoms, 5 k-points, bands at 6 k-points): 10 min on 32 vCPUs (AMD EPYC)."]}}